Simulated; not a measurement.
{"film": "amorphous As₂Se₃", "guest": "Ta", "method": "Plane-wave PAW DFT in our DFT code, at Γ, in fixed periodic cells with one added atom of the guest. Many starts were proposed by a learned potential, and r²SCAN found every structure here, with a cutoff of 330 eV, coarse grids and a held total spin. Energies are single points at those structures, with a free spin and the program's search for lower electronic states, in r²SCAN, r²SCAN+rVV10 and PBEsol at 570 eV, and in HSE06 and DD-PBE0 at 510 eV. (The cutoffs are smooth, and the program's warnings quote their upper ends, 10% higher.) Another method may prefer another site, spin or path than r²SCAN's. DD-PBE0 is PBE0 with 1/ε∞ of exact exchange, here 0.13. A full shell with a wide gap was tested for a magnetic state only in r²SCAN. There is no spin–orbit coupling, and no thermal or zero-point term. A cell's highest filled and lowest empty Kohn–Sham levels are given where they lie at the guest, shifted for its images, which can put them outside the gap.", "cells": "The film is modelled by 6 periodic cells, with no surface, which were chosen from 10 for a low energy and a wide gap. First a learned NEP potential quenched them from the melt at a median rate of about 0.5 K/ps under 0.3 GPa, and the learned PET-MAD-S 1.6 annealed those. r²SCAN, in an earlier build of our DFT code, then aged each by keeping whichever of over 100 local disturbances lowered it, and r²SCAN+rVV10 relaxed it to zero stress. This record uses 2 of them.", "check_against_measurements": "We found no measured energy of solution or charge level to check these against. The charges missed their comparison: cells with Cu, Ag or Au are stablest at −1 at mid-gap, while tracers of all three drift as about +1 in the real glass. In HSE06, +1 lies under 0.1 eV higher (4% of the gap or less). The guest's Bader charge is nearly the same at both, so the glass holds the two further electrons. Ten ions' bonds in silica, two silicate glasses and As₂Se₃ were a mean of 3.7% from those in X-ray absorption, and mostly too long, which missed our mark of 3%. The measured ions have compensating charges nearby, which these lack, and six are in a glass of another composition.", "known_errors": "Cells scatter by a median 0.14 eV, and in 10 trials another seed's first search moved the stablest energy by a mean of 0.15 eV (each about 6% of a typical one), and at worst by 0.65 eV. In cells four times as large, 9 energies at charge +1 moved by a mean of 0.02 eV (about 1%), 16 at +2 by 0.10 eV (2%), and 10 at higher charges by 0.25 eV (5%), and at worst by 0.53 eV. About a tenth of charged sites have a potential that is centred away from the guest, and can be further off. VASP's r²SCAN, at the same structures, differed from 21 energies of solution by a mean of 0.04 eV (1.5%). A search twice as hard found a site over 0.1 eV lower for 16 of 81 charges, and ended that much higher for 3. Real films have rarer and deeper sites, and other defects, than a few small cells do, and their density may differ.", "film_alone": {"atoms_in_a_cell": {"As": 42, "Se": 63}, "density_g_per_cm3": 4.47, "r²SCAN_permittivity_at_Γ_as_a_median_of_three_cells": {"static": 10.57, "optical": 7.47}, "gap_at_Γ_eV": {"r²SCAN": 1.52, "r²SCAN+rVV10": 1.5, "PBEsol": 1.23, "HSE06": 2.0, "DD-PBE0": 2.0}, "flaws_summed_over_these_cells": {"As with 4 bonds": 1, "Se with 3 bonds": 2, "Se with 1 bonds": 1}}, "definitions": "An energy of solution is that of moving one atom from its own crystal (bcc Ta, relaxed in each semilocal method on a dense mesh), or from the vacuum, to the lowest site found in a cell. Any electrons go to or from the middle of that method's gap. A real contact sets another Fermi level, and each eV higher adds the charge × 1 eV, so a negative energy needn't mean that the metal dissolves. A charge is the whole cell's, and needn't be the guest's oxidation state. Its images are corrected by Kumagai and Oba's scheme. Charges from 0 to +5 were tried. A learned potential relaxed over 100 starts in a cell, in its voids and its bonds, and at each charge r²SCAN relaxed the lowest few and some others. The guest replaces no atom, so a slow reaction with the film could end lower. A charge has values only if r²SCAN leaves no loose electron, hole or spin in the film in at least half of the cells, though the film's own bonds may take up or give a pair of electrons. A level under 0 or over the gap lies in a band. Two of the film's atoms count as bonded up to 0.33 Å over their covalent radii's sum, unless both are Si, Ge, B or P and they share two or more N, O or C neighbours. A bond is listed as broken or made only if their distance also changes by over 0.5 Å, and a metal's contacts with metals, Si or Ge aren't listed.", "stablest_charge_at_mid-gap": {"r²SCAN": "0", "r²SCAN+rVV10": "0", "PBEsol": "0", "HSE06": "+1", "DD-PBE0": "+1"}, "its_mean_energy_of_solution_eV": {"from_its_crystal": {"r²SCAN": -1.9, "r²SCAN+rVV10": -1.97, "PBEsol": -2.04}, "from_the_free_atom": {"r²SCAN": -9.82, "r²SCAN+rVV10": -10.27, "PBEsol": -10.97, "HSE06": -9.49, "DD-PBE0": -9.52}}, "references'_moments_μB": {"the_free_atom": 3.0}, "mean_charge_levels_over_the_valence_edge_eV": {"r²SCAN": {"+5/+3": -0.46, "+3/+1": 0.05, "+1/0": 0.67}, "r²SCAN+rVV10": {"+5/+3": -0.46, "+3/+1": 0.05, "+1/0": 0.65}, "PBEsol": {"+5/+3": -0.54, "+3/+1": 0.02, "+1/0": 0.47}, "HSE06": {"+5/+3": -0.23, "+3/+1": 0.28, "+1/0": 1.17}, "DD-PBE0": {"+5/+3": -0.2, "+3/+1": 0.34, "+1/0": 1.03}}, "methods_agree_on": {"the_stablest_charge": false, "the_sign_from_its_crystal": true, "the_sign_from_the_free_atom": true}, "by_charge": {"0": {"mean_from_its_crystal_eV": {"r²SCAN": -1.9, "r²SCAN+rVV10": -1.97, "PBEsol": -2.04}, "mean_from_the_free_atom_eV": {"r²SCAN": -9.82, "r²SCAN+rVV10": -10.27, "PBEsol": -10.97, "HSE06": -9.32, "DD-PBE0": -9.49}, "r²SCAN_lowest_sites": {"cell 1": {"from_its_crystal_eV": -1.71, "film's_bonds_changed": {"broken": {"As–Se": 8, "Se–Se": 3}, "made": {"As–Se": 8}}, "neighbours_Å": "Se 2.47, Se 2.55, Se 2.57, Se 2.59, Se 2.60, Se 2.71", "guest's_Bader_charge_e": 1.9, "cell's_moment_μB": 1.0, "atoms_within_3.6_Å_of_the_guest_xyz": "Se -1.19 -2.16 0.19; Se 2.26 -1.18 -0.09; Se -1.31 0.47 -2.16; Se 1.36 2.09 -0.72; Se -1.52 1.72 1.22; Se 0.81 0.40 2.55; As 1.00 -3.18 0.36; As 2.16 2.27 1.49"}, "cell 2": {"from_its_crystal_eV": -2.1, "film's_bonds_changed": {"broken": {"As–Se": 12, "Se–Se": 1}, "made": {"As–As": 1, "As–Se": 9}}, "neighbours_Å": "Se 2.51, Se 2.51, Se 2.53, Se 2.61, Se 2.71, As 2.73, Se 2.97", "guest's_Bader_charge_e": 1.84, "cell's_moment_μB": 1.0, "guest's_Hirshfeld_moment_μB": 0.05, "atoms_within_3.6_Å_of_the_guest_xyz": "Se 1.27 -2.04 0.71; Se -1.98 -1.02 1.16; Se -0.37 -0.47 -2.45; Se 1.13 1.55 1.76; Se -1.62 2.17 -0.19; As 0.70 1.60 -2.09; Se 2.70 0.74 -1.01; As -0.75 -3.09 1.42"}}}, "+1": {"mean_from_its_crystal_eV": {"r²SCAN": -1.81, "r²SCAN+rVV10": -1.87, "PBEsol": -1.89}, "mean_from_the_free_atom_eV": {"r²SCAN": -9.73, "r²SCAN+rVV10": -10.17, "PBEsol": -10.82, "HSE06": -9.49, "DD-PBE0": -9.52}, "r²SCAN_lowest_sites": {"cell 1": {"from_its_crystal_eV": -1.69, "charge_correction_in_that_eV": 0.13, "film's_bonds_changed": {"broken": {"As–Se": 10, "Se–Se": 3}, "made": {"As–Se": 10, "Se–Se": 1}}, "neighbours_Å": "Se 2.52, Se 2.56, Se 2.62, Se 2.64, Se 2.72, Se 2.73, Se 2.78", "guest's_Bader_charge_e": 1.9, "cell's_moment_μB": 0, "lowest_empty_level": {"over_the_film's_valence_edge_eV": 0.94, "share_on_the_guest": 0.39}, "atoms_within_3.6_Å_of_the_guest_xyz": "Se -1.19 -2.22 0.04; Se 1.45 2.08 -0.34; Se -1.61 1.67 1.21; Se 0.86 -0.48 -2.45; Se 0.51 0.16 2.67; Se 2.28 -1.45 0.37; Se -1.94 0.78 -1.83; As 1.87 2.19 2.01"}, "cell 2": {"from_its_crystal_eV": -1.93, "charge_correction_in_that_eV": 0.15, "film's_bonds_changed": {"broken": {"As–Se": 8, "Se–Se": 1}, "made": {"As–Se": 6, "As–As": 1}}, "neighbours_Å": "Se 2.29, Se 2.49, Se 2.52, Se 2.65, Se 2.73, Se 2.96", "guest's_Bader_charge_e": 1.84, "cell's_moment_μB": 0, "atoms_within_3.6_Å_of_the_guest_xyz": "Se 1.45 -1.52 -0.93; Se 0.70 -0.31 2.37; Se 0.83 2.35 -0.41; Se -2.08 -1.63 0.25; Se -1.44 0.93 -2.12; Se -1.99 1.67 1.41; As -0.03 1.95 2.87; As -2.46 -0.48 2.46"}}}, "+3": {"mean_from_its_crystal_eV": {"r²SCAN": -0.4, "r²SCAN+rVV10": -0.47, "PBEsol": -0.71}, "mean_from_the_free_atom_eV": {"r²SCAN": -8.32, "r²SCAN+rVV10": -8.77, "PBEsol": -9.64, "HSE06": -8.05, "DD-PBE0": -8.19}, "r²SCAN_lowest_sites": {"cell 1": {"from_its_crystal_eV": -0.13, "charge_correction_in_that_eV": 0.86, "film's_bonds_changed": {"broken": {"As–Se": 12, "Se–Se": 3}, "made": {"As–Se": 11, "Se–Se": 2}}, "neighbours_Å": "Se 2.52, Se 2.55, Se 2.63, Se 2.68, Se 2.70, Se 2.73, Se 2.80", "guest's_Bader_charge_e": 1.9, "cell's_moment_μB": 0, "atoms_within_3.6_Å_of_the_guest_xyz": "Se -1.11 -2.26 -0.02; Se 1.40 2.10 -0.41; Se 0.63 -0.27 -2.54; Se -1.49 1.73 1.40; Se 2.29 -1.42 0.16; Se 0.71 0.09 2.63; Se -2.21 0.66 -1.57; As 1.94 2.18 1.93"}, "cell 2": {"from_its_crystal_eV": -0.67, "charge_correction_in_that_eV": 0.98, "film's_bonds_changed": {"broken": {"As–Se": 9, "As–As": 1, "Se–Se": 1}, "made": {"As–Se": 9, "As–As": 1}}, "neighbours_Å": "Se 2.29, Se 2.48, Se 2.63, Se 2.64, Se 2.68, Se 2.97", "guest's_Bader_charge_e": 1.85, "cell's_moment_μB": 0, "lowest_empty_level": {"over_the_film's_valence_edge_eV": 0.49, "share_on_the_guest": 0.34}, "atoms_within_3.6_Å_of_the_guest_xyz": "Se 1.70 -1.25 -0.90; Se 0.88 2.32 -0.01; Se 0.57 -0.63 2.48; Se -1.23 0.84 -2.19; Se -2.10 -1.63 0.34; Se -1.87 1.57 1.68; As 0.14 1.75 3.10"}}}, "+5": {"mean_from_its_crystal_eV": {"r²SCAN": 2.04, "r²SCAN+rVV10": 1.97, "PBEsol": 1.6}, "mean_from_the_free_atom_eV": {"r²SCAN": -5.88, "r²SCAN+rVV10": -6.34, "PBEsol": -7.33, "HSE06": -5.6, "DD-PBE0": -5.8}, "r²SCAN_lowest_sites": {"cell 1": {"from_its_crystal_eV": 2.15, "charge_correction_in_that_eV": 1.94, "film's_bonds_changed": {"broken": {"As–Se": 2, "Se–Se": 2}, "made": {"As–Se": 1, "As–As": 1, "Se–Se": 2}}, "neighbours_Å": "Se 2.31, Se 2.50, Se 2.62, Se 2.65, Se 2.76, Se 2.82", "guest's_Bader_charge_e": 1.88, "cell's_moment_μB": 0, "atoms_within_3.6_Å_of_the_guest_xyz": "Se -0.19 -1.71 -1.54; Se -2.09 1.29 -0.43; Se 2.23 -0.67 1.19; Se 1.26 1.81 -1.48; Se 0.25 1.98 1.90; Se -1.21 -1.44 2.10"}, "cell 2": {"from_its_crystal_eV": 1.92, "charge_correction_in_that_eV": 2.31, "film's_bonds_changed": {"broken": {"As–Se": 7}, "made": {"As–Se": 8}}, "neighbours_Å": "Se 2.43, Se 2.54, Se 2.55, Se 2.63, Se 2.64, Se 2.68", "guest's_Bader_charge_e": 1.9, "cell's_moment_μB": 0, "atoms_within_3.6_Å_of_the_guest_xyz": "Se 0.82 1.49 1.75; Se 2.04 -1.47 -0.35; Se -2.20 0.95 0.86; Se 1.30 1.12 -2.00; Se -0.74 -2.11 1.40; Se -1.64 -0.05 -2.11"}}}}, "charges_with_no_value": {"+2": "In r²SCAN a hole lies in the film, or in a new bond between its anions, in most or all of the cells.", "+4": "In r²SCAN a hole lies in the film, or in a new bond between its anions, in most or all of the cells."}, "doubts": ["Some of these results are doubtful; see the notes after them."], "notes_on_the_results": {"doubts": ["No lower charge than the stablest was tried.", "At charge 0 in cell 1, in r²SCAN, r²SCAN+rVV10, PBEsol, HSE06 and DD-PBE0, a hole lies in the film, or in a new bond between its anions.", "At charge 0 in cell 1, the guest binds to or undoes a flaw of the cell's own (As with 4 bonds, Se with 3 bonds), which may hold some of the charge, and may be rarer in a real film.", "At charge 0 in cell 2, the guest binds to or undoes a flaw of the cell's own (Se with 1 bonds, Se with 3 bonds), which may hold some of the charge, and may be rarer in a real film.", "At charge 0 in cell 2, the charge may only just stay at the guest, as it didn't in the search's first look, which can have been at another site.", "At charge +1 in cell 1, the guest binds to or undoes a flaw of the cell's own (As with 4 bonds, Se with 3 bonds), which may hold some of the charge, and may be rarer in a real film.", "At charge +1 in cell 2, the guest binds to or undoes a flaw of the cell's own (Se with 1 bonds), which may hold some of the charge, and may be rarer in a real film.", "At charge +3 in cell 1, the guest binds to or undoes a flaw of the cell's own (As with 4 bonds, Se with 3 bonds), which may hold some of the charge, and may be rarer in a real film.", "At charge +3 in cell 2, the guest binds to or undoes a flaw of the cell's own (Se with 1 bonds, Se with 3 bonds), which may hold some of the charge, and may be rarer in a real film.", "At charge +5 in cell 1, the guest binds to or undoes a flaw of the cell's own (As with 4 bonds), which may hold some of the charge, and may be rarer in a real film.", "At charge +5 in cell 2, the guest binds to or undoes a flaw of the cell's own (Se with 1 bonds), which may hold some of the charge, and may be rarer in a real film."]}, "run_times": ["the guest's starting places, by geometry alone, 2 runs: 15 s each on 4 vCPUs (AMD EPYC 9755).", "relaxations with a learned potential, and not DFT, 24 runs (106 atoms): 4 to 25 s each on one shared H100.", "relaxations at each charge, in r²SCAN at the searches' cutoff, in our DFT code, 2 runs (106 atoms): 278 to 312 s each on one H100.", "relaxations at each charge, in r²SCAN at the searches' cutoff, in our DFT code, 3 runs (106 atoms): 2,918 to 6,887 s each on 4 vCPUs (AMD EPYC 9755).", "single points in r²SCAN, then r²SCAN+rVV10, then PBEsol, with the search for lower states, in our DFT code, 12 runs (105 to 106 atoms): 141 to 1,272 s each on 8 vCPUs (AMD EPYC, AMD EPYC 9755).", "single points in HSE06, then DD-PBE0, with the search for lower states, in our DFT code, 2 runs (105 atoms): 23 to 62 s each on one H200.", "relaxations of the film with the guest taken out, in r²SCAN at the searches' cutoff, in our DFT code, 2 runs (105 atoms): 989 to 1,060 s each on 4 vCPUs (AMD EPYC 9755).", "single points in r²SCAN, with the search for lower states, in our DFT code, 2 runs (105 atoms): 815 to 827 s each on 8 vCPUs (AMD EPYC 9755).", "single points in HSE06, then DD-PBE0, with the search for lower states, in our DFT code, 10 runs (106 atoms): 52 to 69 s each on one H100.", "the free atom in r²SCAN, in our DFT code (1 atoms): 185 s on 8 vCPUs (Intel Xeon).", "the free atom in r²SCAN+rVV10, in our DFT code (1 atoms): 312 s on 8 vCPUs (Intel Xeon).", "the free atom in PBEsol, in our DFT code (1 atoms): 91 s on 8 vCPUs (AMD EPYC).", "the free atom in HSE06, in our DFT code (1 atoms): 146 s on 8 vCPUs (AMD EPYC).", "the free atom in DD-PBE0, in our DFT code (1 atoms): 163 s on 8 vCPUs (AMD EPYC 9755).", "the guest's own crystal, relaxed in r²SCAN, in our DFT code (1 atoms): 25 s on 8 vCPUs (Intel Xeon).", "the guest's own crystal, relaxed in r²SCAN+rVV10, in our DFT code (1 atoms): 25 s on 8 vCPUs (Intel Xeon).", "the guest's own crystal, relaxed in PBEsol, in our DFT code (1 atoms): 19 s on 8 vCPUs (AMD EPYC)."]}